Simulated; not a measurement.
{"formula": "Hf2N2Se", "space_group": "P6_3/mmc", "property": "point defect", "of": {"defect": "N vacancy"}, "method": {"name": "r²SCAN supercell at one k-point, searched from several starting structures in PBEsol, relaxed in VASP, given its energies by single points in our DFT code, corrected for its size, and set against HSE06's band edges", "program": "VASP 6.6.1 for the supercells' structures, with our DFT code for their energies, our DFT code for the band edges and the permittivity, and pydefect 0.10.1 for the correction", "known_error": "Seven anion vacancies' levels were 0.6 eV from measured ones on average; formation energies were 0.5 eV off for Schottky and Frenkel pairs, nearly all in halides, and a like calculation of neutral oxygen vacancies was 0.8 eV off. All those tests but the oxygen vacancies' had VASP's energies for the supercells, and not our DFT code's. The cells weren't relaxed again in our DFT code, which would usually change the energies only slightly. A capture's relaxation and emission peak are more sensitive to that."}, "notes": ["Charges from +3 to +1 were calculated, in a supercell of 70 atoms whose images lie 9.6 Å apart. There, at one mean-value k-point, away from Γ, VASP relaxed five defect structures with PBEsol, and then, with r²SCAN, the best at each charge that the defect held. A relaxation stops, often at its first step in the second functional, once it is predicted to gain under 4 meV more in the first or 8 meV in the second, and that gain is counted. One that runs out of steps may have up to 50 meV left. The size correction (after Kumagai and Oba) uses a static permittivity of 18 to 28 by axis."], "caution": "Some of these results are doubtful; see the notes after them.", "structure": {"cell": {"a": 3.616, "c": 13.185}, "sites": [["Hf", "4f", "1/3", "2/3", 0.0981], ["N", "4f", "1/3", "2/3", 0.5659], ["Se", "2b", 0, 0, 0.25]], "relaxed_in": "r²SCAN", "starting_structure": "a calculated one from the Open Quantum Materials Database"}, "values": {"host_band_gap_eV": 1.47, "stable_charges": [3, 2, 1, 0], "further_charges_may_be_stable": true, "transition_levels": [{"charges": "+3/+2", "above_valence_band_eV": 0.18, "below_conduction_band_eV": 1.29}, {"charges": "+2/+1", "above_valence_band_eV": 0.4, "below_conduction_band_eV": 1.07}, {"charges": "+1/0", "above_valence_band_eV": 1.46, "below_conduction_band_eV": 0.01, "kind": "shallow donor"}], "formation_energy_with_fermi_level_at_valence_band_top_eV": {"+3": -1.21, "+2": -1.03, "+1": -0.63, "0": 0.82}, "formation_energy_with_fermi_level_in_mid_gap_eV": 0.1, "growth_for_these_energies": {"favours_the_defect": "most", "chemical_potentials_from_elements_at_0_K_eV": {"N": -2.78}, "in_equilibrium_with": ["solid HfSe₂ from the Materials Project", "solid HfN from OQMD"]}, "opposite_growth": {"chemical_potentials_from_elements_at_0_K_eV": {"N": -1.03}, "in_equilibrium_with": ["N₂ gas at 1000 K and 1 bar"], "adds_to_formation_energy_eV": 1.75}, "unpaired_electrons": {"+3": 0, "+2": 1, "+1": 0}, "capture_of_a_carrier": {"charge_before": 2, "captures": "electron", "zero_phonon_line_eV": 1.07, "relaxation_energy_eV": 0.39, "mean_phonon_energy_meV": 37, "huang_rhys_factor": 10.6, "classical_barrier_to_nonradiative_capture_eV": 0.3, "emission_peak_if_radiative_eV": 0.68, "emission_width_at_300_K_eV": 0.36}}, "ground_state": {"method": "r²SCAN", "program": "our DFT code", "energy_above_hull_meV_per_atom": 0, "magnetic_order": "none"}, "notes_on_the_results": {"notes": ["Aligned by the mean electrostatic potential, HSE06's valence-band top lies 0.32 eV below r²SCAN's, and its conduction-band bottom 0.20 eV above r²SCAN's, whose gap is 0.95 eV with the supercell's settings. These values leave out spin–orbit coupling, which narrows the ground state's gap by 0.04 eV. Unless it is said below, a deep level stays put while those edges move, so its depth changes by that edge's shift.", "The formation energies and levels are from single points in our DFT code with r²SCAN, at the same k-point, on the structures that VASP relaxed: the perfect cell's and the defect's at charges of +3, +2 and +1. The elements' energies are our DFT code's too, as the chemical potentials are. The structures, the spins, the orbitals that decide which states count, the band masses and the relaxation that follows a capture are VASP's. So are r²SCAN's own gap and band edges above.", "The level (+1/0) is shallow: no supercell had that charge, and a hydrogen-like model with a calculated band mass of 0.43 free-electron masses binds it by roughly 0.014 eV.", "At a charge of +3, its 4 nearest Hf (at first 2.13 to 2.16 Å away) move about 0.25 Å outwards. At a charge of +2, with one unpaired electron and 57% of the atoms' spin on three Hf, its 4 nearest Hf (at first 2.13 to 2.16 Å away) move about 0.15 Å outwards. At a charge of +1, its 4 nearest Hf (at first 2.13 to 2.16 Å away) move about 0.1 Å outwards.", "At a charge of +2 the defect can capture an electron from the conduction-band bottom, which frees 1.07 eV. The atoms then move, by 2.3 amu^½ Å in mass-weighted distance, and give 0.39 eV to phonons, so the emission peaks at 0.68 eV. Of that relaxation, 0.12 eV is the correction for the cell's size, mostly for the ions' polarisation beyond it. The motion and its forces are only those within the cell. By the forces that set off that motion, the phonons' mean energy is 37 meV, and so the Huang–Rhys factor is 11. That makes the band 0.28 eV wide at half its height in the cold, and 0.36 eV at 300 K. The two states' parabolas cross 0.30 eV up, which is the classical barrier to capture without light. Any error in HSE06's gap passes into these energies. Stiff modes rule the phonons' mean energy, so the Huang–Rhys factor is a lower bound. In our tests in GaN, this method's emission peaks were 0.15 to 0.9 eV too low.", "No run was made at a charge of 0, so a deeper state there isn't ruled out. No run was made at a negative charge, since the search stops where PBEsol shows no level of the defect's own for more electrons, so such a state isn't ruled out. That near the valence-band top, and at so high a charge, (+3/+2) may not lie in the gap at all, given the error of the correction for the cell's size. No search was made for a distortion that traps its electron on the host's atoms, and one so light is taken to stay free.", "N₂ is taken as no richer than at 1000 K and 1 bar, and all else is at 0 K. With the Fermi level less than 0.63 eV above the valence-band top its energy is below zero, so it would form until it had pushed the Fermi level back.", "The level (+3/+2) lies inside r²SCAN's own valence band, and would leave the gap if it moved with that edge to HSE06's. The charge +2 is stable by only 0.11 eV, which is within this method's error, so it may not be stable at all.", "The remaining notes are on the crystal's structure and ground state.", "An estimate puts this formula's other structure higher. It rests on a stored DFT result in VASP's r²SCAN+rVV10, shifted by a fit to the scale of our DFT code's r²SCAN. Only the shift depends on a structure that a learned potential relaxed.", "At its size, the gap in r²SCAN is typically 20 to 40% too narrow, by our tests, and can be under half the real one."]}, "run_times": {"this_property": ["Our DFT code, r²SCAN single point (10 atoms, 98 k-points): 5 s on 4 vCPUs (AMD EPYC).", "Our DFT code, HSE06 single point with band energies (10 atoms, 128 k-points, bands at 1 k-point): 47 s on 16 vCPUs (AMD EPYC).", "Our DFT code, r²SCAN single point with band energies (10 atoms, 192 k-points, bands at 4 k-points): 5 s on 4 vCPUs (AMD EPYC).", "Our DFT code, r²SCAN DFPT Γ-point phonons, permittivity and Born charges with their ground state (10 atoms, 128 k-points, further k-points of its own for the field's response): 25 s on 16 vCPUs (AMD EPYC).", "pydefect, finite-size charge corrections, 10 runs: 2 s each on 4 vCPUs (Intel Xeon), summing to 20 s.", "Our DFT code, r²SCAN single point, 4 runs (1 k-point): from 38 s (69 atoms, charged cell) to 95 s (69 atoms, spin-polarised, charged cell) on 4 vCPUs (Intel Xeon), summing to 4.1 min.", "Its runs, timed or not, include those on the perfect crystal, and any on an element, but not those behind its hull of competing phases."]}}